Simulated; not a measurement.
{"formula": "Zr3Mn7Fe2", "space_group": "R-3m", "property": "electric field gradients and quadrupole couplings", "method": {"name": "r²SCAN", "program": "dft", "known_error": "In our tests on 74 crystals, none a known magnet or with a U, 83 quadrupole couplings lay typically 10% from the measured ones, but small ones can be far off, and in four salts with nearly degenerate d orbitals Fe's Mössbauer splittings were mostly 1.6 to 3 times too large."}, "notes": ["The gradients are for atoms at rest. Vzz is the tensor's principal value of largest size. A coupling is the size of eQVzz/h, for the isotope's tabulated quadrupole moment Q (Stone, IAEA, INDC(NDS)-0833, 2021). A site's number counts its element's sites in the structure's order.", "The remaining notes are on the crystal's structure and ground state.", "r²SCAN puts the magnetic metals Cr, Fe and Co too low in energy beside many of their compounds, so one that has been made can seem unstable, most of all where that element is among its competing phases.", "A non-collinear magnetic order, of which none was calculated, may be lower.", "r²SCAN can give a metal moments that are too large, or that the real one lacks, and can choose the wrong order.", "r²SCAN's large moments on Mn made several metals' volumes over 5% too large in our tests."], "caution": "Some of these results are doubtful; see the notes after them.", "values": {"sites": {"Zr1": {"Vzz_1e21_V_per_m2": -7.38, "asymmetry": 0.41, "isotope": "91Zr", "quadrupole_coupling_size_MHz": 31.4, "highest_NQR_line_MHz": 9.14}, "Zr2": {"Vzz_1e21_V_per_m2": -2.03, "asymmetry": 0.4, "isotope": "91Zr", "quadrupole_coupling_size_MHz": 8.64, "highest_NQR_line_MHz": 2.52}, "Mn1": {"Vzz_1e21_V_per_m2": -1.87, "asymmetry": 0.23, "Vzz_axis": "at 78° to its shortest bond (to Mn)", "isotope": "55Mn", "quadrupole_coupling_size_MHz": 15.0, "highest_NQR_line_MHz": 4.44}, "Mn2": {"Vzz_1e21_V_per_m2": 4.05, "asymmetry": 0.33, "Vzz_axis": "at right angles to c", "isotope": "55Mn", "quadrupole_coupling_size_MHz": 32.3, "highest_NQR_line_MHz": 9.5}, "Fe": {"Vzz_1e21_V_per_m2": -4.74, "asymmetry": 0.38}}}, "structure": {"cell": {"a": 5.072, "c": 24.721}, "sites": [["Zr", "3a", 0, 0, 0], ["Zr", "6c", 0, 0, 0.1431], ["Mn", "3b", 0, 0, 0.5], ["Mn", "18h", 0.1652, 0.8348, 0.2534], ["Fe", "6c", 0, 0, 0.3338]], "relaxed_in": "r²SCAN", "starting_structure": "a calculated one from the Alexandria database"}, "ground_state": {"method": "r²SCAN", "program": "dft", "energy_above_hull_meV_per_atom": 115, "magnetic_order": "ferrimagnetic"}, "notes_on_the_results": {"notes": ["By Löwdin's projections, Mn1's d orbitals hold 5.69 electrons, and dxy + dx²−y² − (dxz + dyz)/2 − dz² is −0.09, with z along the axis of Vzz; Mn2's d orbitals hold 5.77 electrons, and dxy + dx²−y² − (dxz + dyz)/2 − dz² is +0.08, with z along the axis of Vzz. These counts move charge from anions to cations, so they compare only between sites with like neighbours, and to about 0.03 electron. A positive imbalance makes Vzz more positive, but uneven p orbitals, which aren't counted, often outweigh it.", "At Zr1, Zr2 and Fe, a coarser mesh of k-points may change the gradient by up to a quarter, or by 0.04 × 10²¹ V/m² where it is small.", "The gradients are those of the magnetic state, whose order, uneven filling of the orbitals or slight distortion can give a site a gradient or an asymmetry that the structure's symmetry forbids. Where it makes a site's atoms differ, the largest is given. Vzz runs from +2.82 to +4.05 at Mn2. An NQR line leaves out the hyperfine field of that order, which would split it.", "The remaining notes are on the crystal's structure and ground state.", "In its magnetic order, a distortion strains the crystal by up to 2.9% and shifts atoms by up to 0.07 Å, which is averaged out in the structure that is given."]}, "run_times": {"this_property": ["r²SCAN single point with electric field gradients, 2 runs (12 atoms, spin-polarised): 51 s (500 k-points) and 2.4 min (1,183 k-points) on 16 vCPUs (AMD EPYC).", "r²SCAN single point (12 atoms, 500 k-points, spin-polarised): 70 s on 16 vCPUs (AMD EPYC).", "Together these used 70 vCPU-minutes."]}}